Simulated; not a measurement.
{"formula": "MgZn2S3", "space_group": "Cmc2_1", "property": "elastic stiffness", "method": {"name": "r²SCAN, from the stresses under strains of about 1% with the atoms relaxed, at 0 K", "program": "dft", "known_error": "In our tests of r²SCAN on semiconductors and insulators without moments, the bulk modulus was typically 6% from the measured one (167 crystals), and the shear modulus 4%, mostly too high (57)."}, "notes": ["The constants are the independent ones, in Voigt's notation, with x along a and y in the plane of a and b.", "The first three moduli are a polycrystal's, as Hill's means of Reuss's and Voigt's bounds, and they give the sound speeds and the Debye temperature. The hydrostatic bulk modulus is a single crystal's, in the limit of zero pressure. The minimum conductivity is Cahill's estimate of what vibrations alone would carry in the same solid fully disordered, at high temperature, and isn't the crystal's.", "An elastically stable crystal can still have unstable vibrations.", "The remaining notes are on the crystal's structure and ground state.", "The gap in r²SCAN is typically 20 to 30% too narrow, by our tests."], "structure": {"cell": {"a": 11.644, "b": 6.723, "c": 6.317}, "sites": [["Mg", "4a", 0, 0.1704, 0], ["Zn", "8b", 0.1686, 0.3349, 0.4986], ["S", "4a", 0, 0.1779, 0.6125], ["S", "8b", 0.1726, 0.3394, 0.1278]], "relaxed_in": "r²SCAN", "starting_structure": "a calculated one from the Alexandria database"}, "values": {"bulk_modulus_GPa": 71.3, "shear_modulus_GPa": 28.7, "young_modulus_GPa": 75.9, "poisson_ratio": 0.32, "elastically_stable": true, "elastic_constants_GPa": {"C11": 112, "C12": 56.1, "C13": 45.2, "C22": 112, "C23": 45.6, "C33": 125, "C44": 26.2, "C55": 24.5, "C66": 27.5}, "density_g_per_cm3": 3.37, "hydrostatic_bulk_modulus_GPa": 71.3, "bulk_modulus_bounds_GPa": [71.3, 71.3], "shear_modulus_bounds_GPa": [28.3, 29.1], "universal_anisotropy_index": 0.14, "bulk_over_shear_modulus": 2.49, "young_moduli_along_x_y_z_GPa": [78.7, 78.6, 101], "linear_compressibilities_along_x_y_z_per_TPa": [4.75, 4.7, 4.56], "longitudinal_sound_speed_km_per_s": 5.7, "transverse_sound_speed_km_per_s": 2.92, "mean_sound_speed_km_per_s": 3.27, "debye_temperature_K": 355, "minimum_lattice_thermal_conductivity_W_per_m_K": 0.85}, "ground_state": {"method": "r²SCAN", "program": "dft", "energy_above_hull_meV_per_atom": 17, "magnetic_order": "none"}, "run_times": {"this_property": ["r²SCAN relaxation in a fixed cell for the elastic constants, 7 runs (12 atoms, 96 k-points): from 27 s (1 step) to 1.9 min (4 steps) on 4 vCPUs, summing to 6.3 min."]}}